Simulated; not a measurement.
{"formula": "KBe4SbO7", "space_group": "P6_3mc", "property": "spin–orbit splittings at the band edges", "method": {"name": "r²SCAN with spin–orbit coupling", "program": "dft", "known_error": "In our tests on 11 semiconductors with no atom heavier than tellurium, r²SCAN's split-off energies were typically 5% under the measured ones (in Carrier and Wei, arXiv:cond-mat/0403409), while its gaps are usually too narrow, and its spin splittings have had only one test against measurement (Sakano et al., arXiv:1205.3005)."}, "notes": ["The bands, and so the gap, were made self-consistent with spin–orbit coupling, with no atom moved.", "The remaining notes are on the crystal's structure and ground state.", "The gap in r²SCAN is typically 20 to 30% too narrow, by our tests."], "structure": {"cell": {"a": 5.479, "c": 8.936}, "sites": [["K", "2b", "1/3", "2/3", 0], ["Be", "2a", 0, 0, 0.0639], ["Be", "6c", 0.1659, 0.8341, 0.3119], ["Sb", "2b", "1/3", "2/3", 0.6248], ["O", "2a", 0, 0, 0.25], ["O", "6c", 0.1616, 0.8384, 0.4967], ["O", "6c", 0.4956, 0.5044, 0.2535]], "relaxed_in": "r²SCAN", "starting_structure": "a guess, made by putting other elements into another crystal's structure, and relaxing or resizing it with learned potentials"}, "values": {"r²SCAN_gap_without_the_coupling_eV": 4.37, "r²SCAN_gap_with_the_coupling_eV": 4.38, "valence_top_at": "Γ", "conduction_bottom_at": "Γ", "valence_spin_splitting_meV": 0, "valence_spin_splitting_coefficient_α_eV_Å": "under 0.05", "conduction_spin_splitting_meV": 0, "conduction_spin_splitting_coefficient_α_eV_Å": "under 0.05"}, "ground_state": {"method": "r²SCAN", "program": "dft", "energy_above_hull_meV_per_atom": 0, "magnetic_order": "none"}, "notes_on_the_results": {"notes": ["Without the coupling, neither edge is a threefold level that lies clear of the other bands, so no split-off energy is given.", "Spins at the valence edge: the band's two branches lie within 1 meV of each other. Near Γ they have no splitting that is linear in k, or one with a coefficient under 0.05 eV Å.", "Spins at the conduction edge: the band's two branches lie within 1 meV of each other. Near Γ they have no splitting that is linear in k, or one with a coefficient under 0.05 eV Å."]}, "run_times": {"this_property": ["r²SCAN+SOC single point with band energies (26 atoms, 75 k-points, with a search for the band edges over many further k-points): 29 s on 16 vCPUs (Intel Xeon)."]}}